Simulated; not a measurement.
{"property": "XPS core-level shifts at a defect", "host": "Hf₀.₅Zr₀.₅O₂ in hafnia's polar orthorhombic form, with Hf and Zr in alternate (001) planes", "formula": "HfZrO4", "space_group": "Pc", "defect": "Al on a site of Hf next to W on a site of Hf", "symbol": "Al_Hf–W_Hf(+1)", "charge": 1, "series": ["Core-level shifts of Al in Hf₀.₅Zr₀.₅O₂ in hafnia's polar orthorhombic form, with Hf and Zr in alternate (001) planes", "Core-level shifts of W in Hf₀.₅Zr₀.₅O₂ in hafnia's polar orthorhombic form, with Hf and Zr in alternate (001) planes", "Core-level shifts of the host's atoms around a guest on a site of Hf next to W on a site of Hf in Hf₀.₅Zr₀.₅O₂ in hafnia's polar orthorhombic form, with Hf and Zr in alternate (001) planes"], "method": "Every value is calculated by DFT, and not measured, in the plane-wave PAW program VASP 6.6.1. The cell has 144 sites, on a lattice from r²SCAN in our DFT code, with one mean-value k-point, a cutoff of 410 eV and the PAW files Al_GW, Hf_sv_GW, O, W_sv and Zr_sv. The start is the lowest state of this charge in an earlier search of many sites, shapes and spins, in r²SCAN and HSE06. Its relaxation is in the meta-GGA r²SCAN, as a closed shell. That state's bonds, charges and core levels are used to choose at most three atoms, within 5.5 Å of the defect. On that structure, r²SCAN, the screened hybrid HSE06 and the GGA PBEsol give each one's binding energy as the difference of two total energies (ΔSCF), without and with a whole core hole. Its electron leaves the cell, the valence electrons relax, and the atoms and the other core electrons are held. The hole has no spin, and there is no spin–orbit coupling. Such an energy holds a constant of the PAW file, so only its shift is given, from a reference in the same supercell. Our own code aligns each cell with the perfect one by its far atoms' core levels, and takes out the potential of a charged defect's images, as Kumagai and Oba's point charges (Phys. Rev. B 89, 195205) in the crystal's calculated static permittivity. Bader charges are from critic2, with the smooth valence density summed in the whole density's basins, so they can differ from all-electron ones. The warm-ups start from neutral atoms' density, which in a charged cell draws a harmless warning from VASP's mixer (BRMIX).", "definitions": "A positive shift is to a higher binding energy. It's that between two peaks of one sample, with one Fermi level, in the limit of few defects. A defect that moves the Fermi level also moves all the peaks together, which isn't counted. A charged defect's own potential is counted, with no screening by free carriers or by a nearby defect of the other sign. The initial-state part is from the Kohn–Sham core level in the ground state, and the screening part is the rest, which is negative where the electrons screen the hole better than at the reference. The final state is the one that an SCF with a closed shell reached, and there are no satellites, widths or intensities. Few atoms lie beside a dilute defect, so a shift doesn't show that its peak could be seen. A small v is a vacancy.", "lab_check": "This method missed its lab check, whose mark was a mean miss of 25%. On 36 shifts of a host's atom with one or two known bonds changed, r²SCAN's mean miss was 0.63 eV, or 56% of the measured shifts' mean size (59% in HSE06 and 52% in PBEsol). Of the 34 that were measured at 0.3 eV or more, it gave 33 the right sign and 1 almost no shift, but it gave the smaller shift of Si–H in silicon the wrong sign. All are lines of O, C, Si, Ge or As, so no metal's line was checked, and none was measured at a lone defect in a bulk crystal. They are of the same bond at a surface, at an interface or in a film, where its strain, screening and charge differ. Our shift was too large in 13 of the 14 where our defect was charged (mostly O–H), and too small in 15 of the 22 where it was neutral. On 6 shifts between two forms of a guest, mostly in heavily doped or implanted samples, r²SCAN's mean miss was 2.55 eV (89%), with every sign right. Most of that miss is from two shifts in SiO₂ between forms of opposite charge, which it made about 2.5 times too large.", "known_error": "In our tests in r²SCAN, a cell about twice as large moved 35 shifts at 16 charged defects by a mean 0.02 eV (1.5% of their mean size) and at most 0.08, and 12 shifts at 6 neutral ones by a mean 0.04 eV (6%) and at most 0.15, at a deep defect in silicon. A cutoff of 600 eV with harder PAW files for the light elements moved 20 shifts by a mean 0.01 eV (0.7%). Like atoms' core levels in the perfect cells differ by up to 0.04 eV, and mostly by under 0.01, so a shift of under 0.1 eV means little. Searching 61 defects again, with three times the random moves, found a lower state at 7 of their 183 stable charges (4%).", "notes": ["In our tests on a few gas molecules, the frozen core of this PAW file for Al put two Al 2p shifts a mean 0.15 eV (12%) off all-electron ΔSCF's in PySCF."], "lines": [{"line": "Al 2p", "atom": "Al1", "which": "the defect's own Al", "neighbours_in_r²SCAN": "6 O at 1.89 to 2.14 Å", "Bader_charge_in_r²SCAN_e": 2.52, "against": "the line of Al_Hf(-1) in the same crystal", "shift_eV": {"r²SCAN": 0.08, "HSE06": 0.08, "PBEsol": 0.08}, "agreement_between_methods": "The three methods agree that it's within 0.1 eV of zero. They span 0.00 eV.", "parts_in_r²SCAN_eV": {"initial_state": 0.06, "screening": 0.02}, "alignment_and_images_included_in_r²SCAN_eV": 0.25, "reference_sites_in_r²SCAN": [{"neighbours": "6 O at 1.89 to 2.12 Å", "Bader_charge_e": 2.52}]}, {"line": "W 4f", "atom": "W2", "which": "the defect's own W", "neighbours_in_r²SCAN": "7 O at 1.84 to 2.24 Å", "Bader_charge_in_r²SCAN_e": 3.06, "against": "the line of W_Hf(+2) in the same crystal", "shift_eV": {"r²SCAN": -0.32, "HSE06": -0.34, "PBEsol": -0.3}, "agreement_between_methods": "The three methods agree on the sign. They span 0.04 eV, or 13% of their mean size.", "parts_in_r²SCAN_eV": {"initial_state": -0.35, "screening": 0.03}, "alignment_and_images_included_in_r²SCAN_eV": -0.24, "reference_sites_in_r²SCAN": [{"neighbours": "7 O at 1.84 to 2.19 Å", "Bader_charge_e": 3.06}]}, {"line": "O 1s", "atom": "O12", "which": "the O whose bonds the defect changes most, or one of several such, which is on or near a site of its own, 2.1 Å from the nearest part of the defect", "neighbours_in_r²SCAN": "1 Al at 2.05 Å, 2 Zr at 2.17 to 2.43 Å and 1 W at 2.19 Å", "Bader_charge_in_r²SCAN_e": -1.36, "against": "the line of O on the same kind of site in the perfect crystal", "shift_eV": {"r²SCAN": -0.03, "HSE06": -0.03, "PBEsol": -0.03}, "shift_from_the_mean_line_of_all_its_sites_eV": {"r²SCAN": 0.19, "HSE06": 0.21, "PBEsol": 0.2}, "agreement_between_methods": "The three methods agree that it's within 0.1 eV of zero. They span 0.00 eV.", "parts_in_r²SCAN_eV": {"initial_state": 0.19, "screening": -0.22}, "alignment_and_images_included_in_r²SCAN_eV": 0.03, "reference_sites_in_r²SCAN": [{"is_this_atom's": true, "share": 0.25, "neighbours": "2 Hf at 2.12 to 2.24 Å and 2 Zr at 2.15 to 2.26 Å", "Bader_charge_e": -1.34, "shift_from_the_mean_eV": 0.21}, {"share": 0.25, "neighbours": "2 Hf at 2.13 to 2.25 Å and 2 Zr at 2.13 to 2.26 Å", "Bader_charge_e": -1.34, "shift_from_the_mean_eV": 0.23}, {"share": 0.25, "neighbours": "2 Hf at 2.04 to 2.13 Å and 1 Zr at 2.17 Å", "Bader_charge_e": -1.32, "shift_from_the_mean_eV": -0.22}, {"share": 0.25, "neighbours": "2 Zr at 2.04 to 2.16 Å and 1 Hf at 2.13 Å", "Bader_charge_e": -1.32, "shift_from_the_mean_eV": -0.22}]}], "structure_in_r²SCAN": {"shape": "One Al lies on a 7-fold site of Hf, with 6 O at 1.89 to 2.14 Å. One W lies on a 7-fold site of Hf, with 7 O at 1.84 to 2.24 Å. Those two atoms are 3.74 Å apart.", "largest_force_eV_per_Å": 0.03, "triplet_above_the_closed_shell_at_this_structure_and_k_point_eV": 3.31, "nearest_and_most_shifted_atoms": {"columns": "atom, x, y and z (Å from the defect's middle), Bader charge (e), and initial-state shift (eV; Al 2p, O 1s, W 4f and Zr 3d) from its own site in the perfect crystal, or for one of the defect's own atoms from its reference", "rows": ["Al1 1.409 1.231 0.072 +2.52 +0.06", "W2 -1.409 -1.231 -0.072 +3.06 -0.35", "O3 -2.254 -2.746 -0.699 -1.15 +1.44", "O4 -0.652 -0.180 -1.414 -1.15 +0.76", "O5 1.737 2.089 1.722 -1.41 -0.09", "O6 0.334 2.579 -0.754 -1.43 -0.06", "O7 2.921 2.143 -0.733 -1.39 -0.11", "O8 -2.641 -0.311 1.136 -1.25 +0.86", "O9 2.054 -0.083 -1.250 -1.41 -0.23", "O10 -0.916 -2.169 1.627 -1.25 +0.73", "O11 0.268 -2.238 -0.666 -1.25 +0.54", "O12 -0.066 0.135 0.985 -1.36 +0.19", "O13 2.512 -0.212 1.201 -1.37 -0.03", "O14 -3.064 -0.298 -1.250 -1.28 +0.22", "Zr15 3.539 1.109 2.490 +2.67 +0.01", "O16 -0.892 2.818 1.784 -1.30 +0.17", "Zr17 -1.742 -3.941 2.495 +2.68 +0.35", "O18 -0.348 0.104 3.684 -1.34 +0.25", "O19 2.876 -2.853 -0.850 -1.33 +0.23"]}, "references": {"Al_Hf(-1)": "One Al lies on a 7-fold site of Hf, with 6 O at 1.89 to 2.12 Å.", "W_Hf(+2)": "One W lies on a 7-fold site of Hf, with 7 O at 1.84 to 2.19 Å."}, "primitive_cell_Å": ["0.0000 5.0511 0.0000", "-0.0077 0.0000 5.0781", "5.2654 0.0000 -0.0080"], "supercell_matrix": [[-2, 1, -1], [1, -2, -1], [-1, -2, 1]], "nearest_image_Å": 12.5}, "run_times": ["r²SCAN relaxation in VASP, with core levels and a triplet's single point, 3 runs (144 atoms): 996 to 1,525 s each on 16 vCPUs (AMD EPYC, Intel Xeon).", "r²SCAN relaxation of the perfect cell in VASP, with core levels (144 atoms): 748 s on 16 vCPUs (AMD EPYC).", "r²SCAN single point in VASP, and its Bader charges in critic2, 4 runs (144 atoms): 243 to 316 s each on 16 vCPUs (AMD EPYC, Intel Xeon).", "r²SCAN single points without a core hole and with each, in VASP, from a semilocal warm-up, 4 runs (144 atoms): 366 to 1,071 s each on 16 vCPUs (AMD EPYC).", "HSE06 single point without a core hole, in VASP, from a semilocal warm-up, 4 runs (144 atoms): 1,276 to 1,790 s each on 16 vCPUs (AMD EPYC, Intel Xeon).", "HSE06 single point with a core hole, in VASP, from a semilocal warm-up, 9 runs (144 atoms): 953 to 1,654 s each on 16 vCPUs (AMD EPYC, Intel Xeon).", "PBEsol single points without a core hole and with each, in VASP, from a semilocal warm-up, 4 runs (144 atoms): 247 to 633 s each on 16 vCPUs (AMD EPYC, Intel Xeon).", "PBEsol single point without a core hole, in VASP, from a semilocal warm-up (144 atoms): 122 s on 16 vCPUs (AMD EPYC)."]}